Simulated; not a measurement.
{"material": "amorphous Ta₅₈Ti₃₀Nb₁₂ oxide", "family": "optical oxide films and glasses", "design": {"base": "Ta", "second": "Nb", "second_percent": 12, "third": "Ti", "third_percent": 30, "fourth": null, "fourth_percent": 0}, "nominal_atomic_percent": {"Nb": 3.58, "O": 70.15, "Ta": 17.31, "Ti": 8.96}, "method": "One cell of this glass, which learned potentials quenched from the melt and DFT then relaxed. One cell's values scatter about the glass's. Springs kept the hot anions from pairing. So fast a quench leaves more disorder than a real glass has, and the composition may really crystallise or unmix. VASP then calculated the cells in r²SCAN+rVV10 at one k-point, without spin. A cell counts as relaxed if no force is over 0.15 eV/Å. A learned potential proposes how the ions follow a strain or a field, and directions in which it slides are pinned. That can leave one cell's modulus a fifth too high. The moduli are Voigt's averages, an upper bound. Neighbours are counted within 1.32 times the cation's usual distance to its three nearest anions, and their means are over the cations. The mean bond length averages each kind of bond's median. The formation energy is from the elements' crystals and molecules, whose runs had their own cutoff and k-meshes, with no correction. The electrons' responses are plain r²SCAN's. The spectrum is of independent electrons on a finer mesh, with the empty bands raised by HSE06's shift. Tauc's line is fitted where α is 30,000 to 200,000 per cm, and no gap is given where it ends well below the cells' lowest transitions. The index is at 633 nm, from ε∞ in a finite field, with that spectrum's dispersion.", "check_against_measurements": {"summary": "Against measurements on dense films and bulk glasses of oxides and oxynitrides, this method's mean error, and its root-mean-square error in a change, were: density 1% low and 5% (45 cases); Young's modulus 18% low and 21% (29 cases); index 1% high and 3% (34 cases); dielectric constant κ 3% low and 37% (76 cases); Tauc gap 13% low and 23% (31 cases, and 1 with no value). Over amorphous materials of all sorts, they were 1% high and 2% for 50 bond lengths, and 1% high and 13% for 53 coordination numbers. No formation energy or thermal conductivity was compared.", "properties": {"density": {"bar": "met", "least_change_taken_as_resolved": "12%"}, "Young's modulus": {"bar": "missed, with an error in a change of 21% (23% among films), against a bar of 11% and 64% for predicting no change", "least_change_taken_as_resolved": "26%"}, "refractive index": {"bar": "missed, with an error in a change of 4.1% among films, against a bar of 3.5% and 19% for predicting no change", "least_change_taken_as_resolved": "7%"}, "dielectric constant κ": {"bar": "missed, with an error in a change of 37% (45% among films), against a bar of 15% and 90% for predicting no change", "least_change_taken_as_resolved": "57%"}, "Tauc gap": {"bar": "missed, with an error in a change of 23%, against a bar of 9% and 39% for predicting no change", "least_change_taken_as_resolved": "26%"}, "mean bond length": {"bar": "missed, with an error in a change of 2.7% among films, against a bar of 2% and 22% for predicting no change", "least_change_taken_as_resolved": "4%"}, "mean coordination number": {"bar": "missed, with an error in a change of 13% (15% among films), against a bar of 10% and 69% for predicting no change", "least_change_taken_as_resolved": "17%"}}}, "atoms_in_the_cell": {"Nb": 4, "O": 73, "Ta": 18, "Ti": 9}, "density_g_per_cm3": 6.135, "youngs_modulus_gpa": 79.259, "mean_coordination": 5.516, "mean_bond_length_angstrom": 1.929, "formation_energy_ev_per_atom": -3.063, "static_dielectric_constant": 17.441, "refractive_index": 2.154, "tauc_gap_ev": 4.47, "bulk_modulus_gpa": 50.78, "shear_modulus_gpa": 31.963, "electronic_dielectric_constant": 4.433, "hse06_gap_between_levels_at_gamma_ev": 4.369, "failures": [], "structure_from_the_learned_potential": {"cubic_cell_side_angstrom": 11.275, "positions_angstrom": {"Nb": [[5.095, 2.481, 1.348], [5.364, 0.243, 7.133], [1.845, 7.439, 5.287], [8.247, 8.957, 3.373]], "O": [[5.199, 3.394, 9.518], [10.443, 1.697, 9.08], [3.444, 3.738, 4.483], [2.288, 10.756, 0.669], [8.69, 1.341, 1.267], [9.676, 10.566, 7.346], [0.742, 3.16, 3.953], [7.75, 1.836, 9.777], [6.181, 2.99, 3.16], [7.673, 9.567, 1.355], [10.208, 5.948, 1.942], [7.097, 3.927, 7.981], [0.314, 9.114, 9.37], [10.991, 5.384, 10.941], [10.518, 7.929, 7.009], [9.126, 10.874, 10.583], [3.361, 6.539, 4.611], [8.992, 3.688, 10.878], [0.395, 2.318, 6.695], [2.295, 2.05, 2.016], [4.302, 8.011, 2.062], [7.912, 5.368, 1.563], [9.316, 7.643, 11.095], [0.234, 0.589, 2.981], [5.586, 4.104, 5.93], [5.157, 0.152, 9.067], [7.443, 4.619, 4.622], [8.176, 7.166, 3.506], [1.903, 6.391, 9.369], [5.544, 6.065, 3.442], [3.333, 9.057, 4.442], [6.955, 8.199, 8.354], [7.597, 5.6, 10.073], [4.15, 1.52, 0.107], [2.945, 9.496, 9.906], [1.705, 5.159, 2.223], [6.902, 10.547, 6.733], [3.387, 2.271, 7.506], [1.976, 0.73, 5.049], [8.313, 6.809, 6.466], [4.153, 3.942, 2.161], [3.564, 10.568, 7.342], [1.284, 9.317, 6.024], [8.465, 9.343, 5.26], [1.317, 3.449, 9.204], [2.295, 0.87, 9.627], [10.146, 0.7, 5.3], [5.868, 2.008, 7.071], [0.799, 0.102, 7.664], [4.663, 0.111, 5.28], [5.017, 10.217, 0.282], [5.351, 5.74, 8.262], [9.837, 9.022, 2.366], [8.212, 11.171, 3.62], [7.537, 1.773, 4.899], [0.818, 6.167, 6.056], [10.099, 5.645, 4.561], [8.529, 1.643, 7.007], [10.603, 5.425, 8.194], [6.138, 0.972, 1.967], [9.234, 4.164, 6.436], [5.839, 7.991, 5.58], [6.41, 7.594, 0.022], [1.334, 7.688, 0.69], [11.2, 10.118, 0.584], [4.504, 7.536, 9.641], [0.949, 7.517, 3.604], [3.064, 7.682, 6.967], [6.377, 3.392, 0.432], [11.193, 1.641, 0.32], [8.919, 3.236, 3.031], [6.222, 9.002, 3.188], [3.224, 4.799, 7.593]], "Ta": [[10.068, 6.034, 6.453], [3.802, 11.181, 10.333], [9.123, 5.633, 0.153], [9.402, 9.388, 0.488], [7.725, 1.618, 2.855], [5.183, 4.324, 4.019], [3.489, 6.582, 8.351], [8.771, 5.111, 3.314], [4.799, 3.745, 7.721], [4.769, 7.749, 3.945], [1.407, 9.251, 10.974], [7.152, 3.578, 9.905], [7.623, 3.318, 6.215], [2.991, 10.558, 5.584], [5.775, 8.848, 1.194], [1.693, 1.928, 8.185], [9.453, 1.507, 10.773], [11.258, 9.563, 7.551]], "Ti": [[10.303, 1.194, 7.354], [0.681, 6.579, 2.061], [6.247, 6.998, 9.476], [2.279, 3.608, 3.025], [1.086, 0.807, 1.412], [0.405, 1.519, 4.554], [0.594, 5.119, 9.409], [8.412, 0.12, 5.566], [7.318, 8.339, 6.548]]}}, "structure_relaxed_by_dft": {"cubic_cell_side_angstrom": 11.226, "positions_angstrom": {"Nb": [[5.031, 2.439, 1.366], [5.333, 0.233, 7.078], [1.83, 7.39, 5.267], [8.24, 8.907, 3.342]], "O": [[5.159, 3.385, 9.493], [10.484, 1.719, 9.037], [3.419, 3.721, 4.473], [2.324, 10.697, 0.665], [8.647, 1.309, 1.243], [9.588, 10.538, 7.3], [0.719, 3.179, 3.908], [7.751, 1.824, 9.707], [6.133, 2.939, 3.155], [7.677, 9.534, 1.327], [10.154, 5.882, 1.945], [7.052, 3.906, 7.952], [0.239, 9.112, 9.36], [11.01, 5.371, 10.955], [10.447, 7.88, 6.997], [9.141, 10.841, 10.494], [3.357, 6.5, 4.596], [8.989, 3.657, 10.833], [0.388, 2.339, 6.663], [2.379, 2.023, 2.02], [4.283, 7.997, 2.038], [7.868, 5.332, 1.535], [9.301, 7.597, 11.011], [0.239, 0.572, 2.952], [5.532, 4.103, 5.909], [5.157, 0.151, 9.008], [7.378, 4.584, 4.601], [8.139, 7.113, 3.471], [1.858, 6.471, 9.323], [5.558, 6.079, 3.418], [3.293, 9.013, 4.418], [6.954, 8.193, 8.344], [7.569, 5.544, 10.026], [4.137, 1.513, 0.063], [2.915, 9.434, 9.815], [1.721, 5.145, 2.195], [6.873, 10.484, 6.692], [3.336, 2.3, 7.496], [1.98, 0.772, 5.003], [8.264, 6.75, 6.447], [4.168, 3.985, 2.155], [3.524, 10.548, 7.323], [1.247, 9.262, 5.996], [8.467, 9.274, 5.241], [1.349, 3.487, 9.214], [2.238, 0.843, 9.59], [10.104, 0.713, 5.271], [5.812, 2.007, 7.034], [0.783, 0.1, 7.581], [4.63, 0.073, 5.242], [5.011, 10.162, 0.223], [5.335, 5.742, 8.225], [9.828, 8.948, 2.33], [8.181, 11.087, 3.604], [7.482, 1.731, 4.88], [0.813, 6.12, 6.082], [10.048, 5.619, 4.55], [8.459, 1.606, 6.994], [10.487, 5.387, 8.235], [6.06, 0.914, 1.977], [9.195, 4.104, 6.404], [5.815, 7.979, 5.568], [6.443, 7.53, 0.05], [1.337, 7.649, 0.7], [11.185, 10.119, 0.611], [4.508, 7.515, 9.643], [0.926, 7.46, 3.599], [3.082, 7.704, 6.924], [6.352, 3.312, 0.456], [11.181, 1.671, 0.34], [8.862, 3.193, 3.023], [6.213, 8.978, 3.166], [3.177, 4.835, 7.577]], "Ta": [[10.022, 5.967, 6.449], [3.784, 11.123, 10.259], [9.108, 5.601, 0.145], [9.393, 9.353, 0.449], [7.67, 1.575, 2.84], [5.175, 4.33, 3.98], [3.469, 6.606, 8.323], [8.725, 5.079, 3.293], [4.75, 3.751, 7.694], [4.749, 7.742, 3.929], [1.404, 9.209, 10.926], [7.102, 3.553, 9.875], [7.558, 3.281, 6.187], [2.925, 10.51, 5.57], [5.77, 8.816, 1.176], [1.638, 1.95, 8.187], [9.438, 1.528, 10.725], [11.168, 9.523, 7.525]], "Ti": [[10.247, 1.212, 7.312], [0.671, 6.539, 2.042], [6.24, 6.975, 9.45], [2.291, 3.597, 3.021], [1.117, 0.8, 1.404], [0.399, 1.534, 4.511], [0.603, 5.143, 9.391], [8.383, 0.087, 5.554], [7.304, 8.294, 6.534]]}}, "run_times": ["melt and quench on the learned potential PET-MAD-S 1.6 (with VASP's single points, to correct its pressure), 6 runs (97 to 104 atoms): 5,306 to 13,087 s each on 4 vCPUs (AMD EPYC, Intel Xeon).", "r²SCAN+rVV10 relaxation in VASP, 6 runs (97 to 104 atoms): 868 to 2,042 s each on 16 vCPUs (AMD EPYC, Intel Xeon).", "r²SCAN response to a field in VASP, 4 runs (97 to 104 atoms): 990 to 3,643 s each on 16 vCPUs (AMD EPYC, Intel Xeon).", "r²SCAN+rVV10 force constants in VASP, 4 runs (97 to 104 atoms): 815 to 1,814 s each on 16 vCPUs (AMD EPYC).", "r²SCAN+rVV10 elastic constants in VASP, 6 runs (97 to 104 atoms): 947 to 2,274 s each on 16 vCPUs (AMD EPYC, Intel Xeon).", "HSE06 levels in VASP, 4 runs (97 to 104 atoms): 180 to 545 s each on 16 vCPUs (AMD EPYC, Intel Xeon).", "r²SCAN optical spectrum in VASP, 4 runs (97 to 104 atoms): 545 to 1,532 s each on 16 vCPUs (AMD EPYC, Intel Xeon)."]}